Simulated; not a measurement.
{"series": "Core levels of the products of the adsorption of Br2 on the metals, nitrides and oxides that meet in selective deposition", "what_changes": "the surface", "about": "These values are gathered from the members' own records, and the series may have further members that aren't given here. A pair of members is compared in the methods that have both. The methods disagree on it if two put it in opposite orders, each by more than any stated margin, and it's otherwise too close to tell if one is within that margin. Signs are counted likewise. A percentage is null where the mean size is within the margin. Agreement between methods doesn't show that they're right.", "quantities": [{"quantity": "Br 3d5/2 binding energy from the Fermi level, in eV", "methods_and_checks": ["Plane-wave PAW DFT in VASP 6.6.1, as the difference of total energies with and without a core hole, corrected on a surface for the hole's periodic images. Each functional takes the same structure, which r²SCAN+rVV10 in our DFT code relaxed, mostly from a learned potential's proposal. Each element's binding energies are tied to one measured line, so the functionals' agreement on their size shows little, and it's their changes between members that test them. The runs have a frozen core, and on our test molecules r²SCAN's 2p shifts of Al, Si, P and S were on average 6 to 7% larger than all-electron PySCF's, by up to 0.6 eV, and some metals' were off by as large a share or more. A small shift whose initial- and final-state parts nearly cancel can be off by a larger one. A member with unlike atoms of an element gives the sort that its note names. Unless the quantity names an element, that atom can be of another element from one member to the next, as the one that binds comes first. Outside metals each face has its own zero, its vacuum level, so a change of binding energy between faces includes that of their potentials, and spectra wouldn't show it as it stands. Members can differ in their site and coverage, and their own records have the known errors."], "members": [{"member": "bare Cu(111)", "note": "3d5/2 of Br, bonded to 3 Cu of the surface", "r²SCAN": 68.71, "RPBE": 68.82, "PBEsol": 68.78}, {"member": "bare Co(0001)", "note": "3d5/2 of Br, bonded to 3 Co of the surface", "r²SCAN": 69.03, "RPBE": 69.12, "PBEsol": 69.09}, {"member": "bare Ru(0001)", "note": "3d5/2 of Br, bonded to 3 Ru of the surface", "r²SCAN": 69.28, "RPBE": 69.39, "PBEsol": 69.39}, {"member": "Ru(0001), with a quarter layer of O in hcp hollows (2×2)", "note": "3d5/2 of Br, bonded to 3 Ru of the surface", "r²SCAN": 68.89, "RPBE": 69.02, "PBEsol": 69.04}, {"member": "bare Mo(110)", "note": "3d5/2 of Br, bonded to 3 Mo of the surface", "r²SCAN": 69.64, "RPBE": 69.71, "PBEsol": 69.7}, {"member": "bare W(110)", "note": "3d5/2 of Br, bonded to 3 W of the surface; its sort is unchecked against measurements", "r²SCAN": 69.83, "RPBE": 69.91, "PBEsol": 69.89}, {"member": "bare TiN(100)", "note": "3d5/2 of Br, bonded to Ti of the surface; its sort is unchecked against measurements", "r²SCAN": 68.37, "RPBE": 68.41, "PBEsol": 68.33}], "agreement": {"margin": 0.1, "all methods": {"on_each_member's_sign": {"agree": 7, "disagree": 0}, "on_each_pair's_order": {"agree": 20, "disagree": 0, "too_close_to_tell": 1}}, "RPBE against r²SCAN": {"on_each_member's_sign": {"agree": 7, "disagree": 0}, "on_each_pair's_order": {"agree": 20, "disagree": 0, "too_close_to_tell": 1}, "mean_difference": 0.09, "mean_absolute_difference_as_percent_of_the_mean_size": 0.1, "mean_absolute_difference_in_changes_between_members_as_percent_of_their_mean_size": 5.7}, "PBEsol against r²SCAN": {"on_each_member's_sign": {"agree": 7, "disagree": 0}, "on_each_pair's_order": {"agree": 20, "disagree": 0, "too_close_to_tell": 1}, "mean_difference": 0.0671, "mean_absolute_difference_as_percent_of_the_mean_size": 0.1, "mean_absolute_difference_in_changes_between_members_as_percent_of_their_mean_size": 10.3}}}, {"quantity": "shift from free Br2's Br bonded to Br, in eV", "methods_and_checks": ["Plane-wave PAW DFT in VASP 6.6.1, as the difference of total energies with and without a core hole, corrected on a surface for the hole's periodic images. Each functional takes the same structure, which r²SCAN+rVV10 in our DFT code relaxed, mostly from a learned potential's proposal. Each element's binding energies are tied to one measured line, so the functionals' agreement on their size shows little, and it's their changes between members that test them. The runs have a frozen core, and on our test molecules r²SCAN's 2p shifts of Al, Si, P and S were on average 6 to 7% larger than all-electron PySCF's, by up to 0.6 eV, and some metals' were off by as large a share or more. A small shift whose initial- and final-state parts nearly cancel can be off by a larger one. A member with unlike atoms of an element gives the sort that its note names. Unless the quantity names an element, that atom can be of another element from one member to the next, as the one that binds comes first. Outside metals each face has its own zero, its vacuum level, so a change of binding energy between faces includes that of their potentials, and spectra wouldn't show it as it stands. Members can differ in their site and coverage, and their own records have the known errors."], "members": [{"member": "bare Cu(111)", "note": "3d5/2 of Br, bonded to 3 Cu of the surface; counted from free Br2's Br bonded to Br", "r²SCAN": -3.91, "RPBE": -3.97, "PBEsol": -3.76}, {"member": "bare Co(0001)", "note": "3d5/2 of Br, bonded to 3 Co of the surface; counted from free Br2's Br bonded to Br", "r²SCAN": -3.43, "RPBE": -3.49, "PBEsol": -3.27}, {"member": "bare Ru(0001)", "note": "3d5/2 of Br, bonded to 3 Ru of the surface; counted from free Br2's Br bonded to Br", "r²SCAN": -3.14, "RPBE": -3.14, "PBEsol": -2.91}, {"member": "Ru(0001), with a quarter layer of O in hcp hollows (2×2)", "note": "3d5/2 of Br, bonded to 3 Ru of the surface; counted from free Br2's Br bonded to Br", "r²SCAN": -3.37, "RPBE": -3.35, "PBEsol": -3.12}, {"member": "bare Mo(110)", "note": "3d5/2 of Br, bonded to 3 Mo of the surface; counted from free Br2's Br bonded to Br", "r²SCAN": -3.2, "RPBE": -3.24, "PBEsol": -3.03}, {"member": "bare W(110)", "note": "3d5/2 of Br, bonded to 3 W of the surface; counted from free Br2's Br bonded to Br; its sort is unchecked against measurements", "r²SCAN": -2.73, "RPBE": -2.8, "PBEsol": -2.66}, {"member": "bare TiN(100)", "note": "3d5/2 of Br, bonded to Ti of the surface; counted from free Br2's Br bonded to Br; its sort is unchecked against measurements", "r²SCAN": -6.4, "RPBE": -6.36, "PBEsol": -6.23}, {"member": "Si(100)-(2×1), with one H on each dimer atom", "note": "3d5/2 of Br, bonded to Si of the surface; counted from free Br2's Br bonded to Br; its sort is unchecked against measurements", "r²SCAN": -3.4, "HSE06": -3.41, "PBEsol": -3.43}], "agreement": {"margin": 0.1, "all methods": {"on_each_member's_sign": {"agree": 8, "disagree": 0}, "on_each_pair's_order": {"agree": 23, "disagree": 0, "too_close_to_tell": 5}}, "PBEsol against r²SCAN": {"on_each_member's_sign": {"agree": 8, "disagree": 0}, "on_each_pair's_order": {"agree": 23, "disagree": 0, "too_close_to_tell": 5}, "mean_difference": 0.146, "mean_absolute_difference_as_percent_of_the_mean_size": 4.2, "mean_absolute_difference_in_changes_between_members_as_percent_of_their_mean_size": 9.4}, "RPBE against r²SCAN": {"on_each_member's_sign": {"agree": 7, "disagree": 0}, "on_each_pair's_order": {"agree": 19, "disagree": 0, "too_close_to_tell": 2}, "mean_difference": -0.0243, "mean_absolute_difference_as_percent_of_the_mean_size": 1.1, "mean_absolute_difference_in_changes_between_members_as_percent_of_their_mean_size": 4.3}}}, {"quantity": "shift from the substrate's own line, of a surface atom that the species has changed, in eV", "methods_and_checks": ["Plane-wave PAW DFT in VASP 6.6.1, as the difference of total energies with and without a core hole, corrected on a surface for the hole's periodic images. Each functional takes the same structure, which r²SCAN+rVV10 in our DFT code relaxed, mostly from a learned potential's proposal. Each element's binding energies are tied to one measured line, so the functionals' agreement on their size shows little, and it's their changes between members that test them. The runs have a frozen core, and on our test molecules r²SCAN's 2p shifts of Al, Si, P and S were on average 6 to 7% larger than all-electron PySCF's, by up to 0.6 eV, and some metals' were off by as large a share or more. A small shift whose initial- and final-state parts nearly cancel can be off by a larger one. A member with unlike atoms of an element gives the sort that its note names. Unless the quantity names an element, that atom can be of another element from one member to the next, as the one that binds comes first. Outside metals each face has its own zero, its vacuum level, so a change of binding energy between faces includes that of their potentials, and spectra wouldn't show it as it stands. Members can differ in their site and coverage, and their own records have the known errors."], "members": [{"member": "bare Cu(111)", "note": "2p3/2 of surface Cu bonded to 9 Cu, and to Br of the species", "r²SCAN": -0.19, "RPBE": -0.19, "PBEsol": -0.19}, {"member": "bare Co(0001)", "note": "2p3/2 of surface Co bonded to 9 Co, and to Br of the species; its own record has a doubt", "r²SCAN": -0.15, "RPBE": -0.2, "PBEsol": -0.21}, {"member": "bare Ru(0001)", "note": "3d5/2 of surface Ru bonded to 9 Ru, and to Br of the species", "r²SCAN": -0.32, "RPBE": -0.3, "PBEsol": -0.28}, {"member": "Ru(0001), with a quarter layer of O in hcp hollows (2×2)", "note": "3d5/2 of surface Ru bonded to 9 Ru, and to Br of the species", "r²SCAN": -0.46, "RPBE": -0.42, "PBEsol": -0.4}, {"member": "bare Mo(110)", "note": "3d5/2 of surface Mo bonded to 10 Mo, and to Br of the species", "r²SCAN": -0.17, "RPBE": -0.19, "PBEsol": -0.19}, {"member": "bare W(110)", "note": "4f7/2 of surface W bonded to 10 W, and to Br of the species; its sort is unchecked against measurements", "r²SCAN": -0.15, "RPBE": -0.15, "PBEsol": -0.14}, {"member": "bare TiN(100)", "note": "2p3/2 of surface Ti bonded to 5 N, and to Br of the species; its sort is unchecked against measurements", "r²SCAN": 0.49, "RPBE": 0.4, "PBEsol": 0.4}, {"member": "Si(100)-(2×1), with one H on each dimer atom", "note": "2p3/2 of surface Si bonded to H and 2 Si, and to Br of the species; its sort is unchecked against measurements", "r²SCAN": 0.97, "HSE06": 0.96, "PBEsol": 0.84}], "agreement": {"margin": 0.1, "all methods": {"on_each_member's_sign": {"agree": 8, "disagree": 0}, "on_each_pair's_order": {"agree": 19, "disagree": 0, "too_close_to_tell": 9}}, "PBEsol against r²SCAN": {"on_each_member's_sign": {"agree": 8, "disagree": 0}, "on_each_pair's_order": {"agree": 19, "disagree": 0, "too_close_to_tell": 9}, "mean_difference": -0.0238, "mean_absolute_difference_as_percent_of_the_mean_size": 14.1, "mean_absolute_difference_in_changes_between_members_as_percent_of_their_mean_size": 15.6}, "RPBE against r²SCAN": {"on_each_member's_sign": {"agree": 7, "disagree": 0}, "on_each_pair's_order": {"agree": 14, "disagree": 0, "too_close_to_tell": 7}, "mean_difference": -0.0143, "mean_absolute_difference_as_percent_of_the_mean_size": 11.4, "mean_absolute_difference_in_changes_between_members_as_percent_of_their_mean_size": 17.0}}}]}